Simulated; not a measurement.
{"formula": "ScAu2Zn2Ga", "space_group": "P-3m1", "property": "orbital make-up of the electronic states", "method": {"name": "r²SCAN, with Löwdin's projections of the states", "program": "our DFT code", "known_error": "In our tests on 61 crystals, our DFT code and VASP agreed within 0.05 eV on a centre and 1 point on a share nine times in ten, but another choice of orbitals often changes a share by 10 to 60% of itself, and typically moves a centre by 0.1 eV, or by 0.3 for an early metal's d and 0.7 for a metal's p."}, "notes": ["Our DFT code projects the states on free atoms' orbitals, made orthogonal by Löwdin's method, and our own script averages over energy, so counts and shares are approximate.", "A shell's centre is the mean energy of the middle 80% of its filled states, over all its element's atoms, and its marks are the means around their 10% and 90% points. Its count includes its share of the bonds, so a formally empty shell has one too.", "In our tests against measurement (in arXiv:1505.05245 and arXiv:2007.11150), r²SCAN put the d states of Zn and Cd 1.6 to 3.2 eV too high.", "Energies are from the Fermi level, and states are counted down to −12 eV, or −17 for Sc 3d, Zn 3d, Ga 4s and Ga 4p. A shell may have gaps between its marks, so its centre is a mean and needn't be a level. Weight in a distant band can pull a mark far out, and the centre too.", "Densities of states are of both spins, and are converged to about 5%, except beside narrow peaks and in dips. Those at the Fermi level are averaged over about 0.1 eV, so beside a steep edge they take in its tail.", "The rest of the states lies in shells that aren't named, such as most elements' outer s, or in no orbital, as between the atoms. Most metals' empty p shells aren't projected on, so their neighbours' counts and shares take in part of that weight.", "The d shell of Sc is wide enough to take in part of the neighbours' states, so its weight in the filled states and at the Fermi level can be too high.", "These states are calculated without spin–orbit coupling, which would split Au 5d."], "values": {"filled_shells": {"Sc 3d": {"electrons_per_atom": 2.1, "centre_eV": -2.32, "lower_mark_eV": -6.5, "upper_mark_eV": -0.2}, "Au 5d": {"electrons_per_atom": 9.7, "centre_eV": -5.25, "lower_mark_eV": -6.8, "upper_mark_eV": -4.1}, "Zn 3d": {"electrons_per_atom": 10.0, "centre_eV": -7.8, "lower_mark_eV": -8.0, "upper_mark_eV": -6.9}, "Ga 4s": {"electrons_per_atom": 1.5, "centre_eV": -6.46, "lower_mark_eV": -9.5, "upper_mark_eV": -2.0}, "Ga 4p": {"electrons_per_atom": 2.9, "centre_eV": -3.54, "lower_mark_eV": -7.7, "upper_mark_eV": -0.7}}, "states_at_the_fermi_level_per_eV_per_atom": 0.34, "mean_states_per_eV_per_atom_in_ranges_from_the_fermi_level": {"−1.5 to 0 eV": 0.35, "−0.3 to 0 eV": 0.34, "0 to 0.3 eV": 0.34, "0 to 1.5 eV": 0.45}, "shares_at_the_fermi_level_percent": {"Sc 3d": 44, "Ga 4p": 14, "Au 5d": 7, "Ga 4s": 3, "Zn 3d": 1, "the rest": 32}, "states_at_the_fermi_level_per_eV_per_atom_of_its_element": {"Sc 3d": 0.89, "Au 5d": 0.069, "Zn 3d": 0.007, "Ga 4s": 0.054, "Ga 4p": 0.28}}, "structure": {"cell": {"a": 4.488, "c": 5.816}, "sites": [["Sc", "1a", 0, 0, 0], ["Au", "2d", "1/3", "2/3", 0.2466], ["Zn", "2d", "1/3", "2/3", 0.7423], ["Ga", "1b", 0, 0, 0.5]], "relaxed_in": "r²SCAN", "starting_structure": "a calculated one from the Alexandria database"}, "ground_state": {"method": "r²SCAN", "program": "our DFT code", "energy_above_hull_meV_per_atom": 66, "magnetic_order": "none"}, "notes_on_the_results": {"notes": ["Within 1.5 eV of the Fermi level the density of states, per eV and atom and averaged over about 0.1 eV, is highest (0.72) at +1.45 eV. Within 1.5 eV of the Fermi level it is lowest (0.30) at −1.30 eV."]}, "run_times": {"this_property": ["Our DFT code, r²SCAN single point with density of states (6 atoms, 486 k-points, 3,468-point k-mesh for the density of states): 11 s on 16 vCPUs (AMD EPYC)."]}}